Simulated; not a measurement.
{"formula": "Li3TbBi2", "space_group": "P-3m1", "property": "electric field gradients and quadrupole couplings", "method": {"name": "r²SCAN", "program": "our DFT code", "known_error": "In our tests on 74 crystals, 83 quadrupole couplings of various elements lay typically 10% from the measured ones, and within 25% four times in five, though small ones can be far off."}, "notes": ["The gradients are for atoms at rest. Vzz is the tensor's principal value of largest size. A coupling is the size of eQVzz/h, for the isotope's tabulated quadrupole moment Q (Stone, IAEA, INDC(NDS)-0833, 2021, and for Bi arXiv:2503.19488). A site's number counts its element's sites in the structure's order. The gradients are calculated with harder PAW data than usual, which can change the gradients at elements other than Bi by about a tenth.", "Spin–orbit coupling is left out, which can move the gradients at and beside Bi. In our tests it moved some heavy elements' by next to nothing, and Bi's in Bi₂Se₃ by over half.", "In our tests on five metals of lanthanides with 4f in the core, each relaxed in both codes, our DFT code's and VASP's gradients at atoms other than the lanthanide and Pt differed by up to a quarter, and small ones and their asymmetries by more.", "Any hyperfine field from the 4f moments of Tb is left out.", "The remaining notes are on the crystal's structure and ground state.", "Tb is calculated as trivalent, with its 4f electrons held in the core, so their moment and levels are left out. Its PAW file is pslibrary's, regenerated with an added f projector that was set by agreement with VASP.", "The ground state's values with spin–orbit coupling are our DFT code's without it, plus the changes that VASP finds in r²SCAN, since our DFT code can't add it with our PAW files that hold 4f electrons in the core."], "caution": "Some of these results are doubtful; see the notes after them.", "values": {"sites": {"Li1": {"Vzz_1e21_V_per_m2": -0.02}, "Li2": {"Vzz_1e21_V_per_m2": 0.01}, "Tb": {"Vzz_1e21_V_per_m2": null}, "Bi": {"Vzz_1e21_V_per_m2": 1.99, "asymmetry": 0.0, "Vzz_axis": "along c (towards a neighbouring Li)", "isotope": "209Bi", "quadrupole_coupling_size_MHz": 20.3, "highest_NQR_line_MHz": 3.38}}}, "structure": {"cell": {"a": 4.634, "c": 7.329}, "sites": [["Li", "1a", 0, 0, 0], ["Li", "2d", "1/3", "2/3", 0.1479], ["Tb", "1b", 0, 0, 0.5], ["Bi", "2d", "1/3", "2/3", 0.7472]], "relaxed_in": "r²SCAN", "starting_structure": "a measured one from the Crystallography Open Database"}, "ground_state": {"method": "r²SCAN", "program": "our DFT code", "energy_above_hull_meV_per_atom": 0, "magnetic_order_without_4f_moments": "none"}, "notes_on_the_results": {"notes": ["In 10²¹ V/m², Vzz comes out as −2.73 (asymmetry 0.00) at Tb. That isn't given as a value, since the 4f electrons are frozen as a round shell, which leaves out their own gradient.", "By Löwdin's projections, Bi's p orbital along the axis of Vzz holds 1.47 electrons, and the two across it 1.47 each on average. These counts move charge from anions to cations, so they compare only between sites with like neighbours, and to about 0.03 electron. In our tests an imbalance of under 0.2 electron followed the gradient poorly.", "At Li1 and Li2, a coarser mesh of k-points may change the gradient by up to a quarter, or by 0.04 × 10²¹ V/m² where it is small.", "At Li1 the asymmetry comes out as 0.00, and 7Li's coupling and highest NQR line as 0.019 and 0.009 MHz. Only Vzz is given as a value, and it shows only that the gradient is near zero, since in a metal so small a one may be mostly the k-mesh's noise.", "At Li2 the asymmetry comes out as 0.00, and 7Li's coupling and highest NQR line as 0.014 and 0.007 MHz. Only Vzz is given as a value, and it shows only that the gradient is near zero, since in a metal so small a one may be mostly the k-mesh's noise.", "The remaining notes are on the crystal's structure and ground state.", "The ground state's bands, in r²SCAN, touch or overlap only slightly, and that functional can close a real gap."]}, "run_times": {"this_property": ["Our DFT code, r²SCAN single point with electric field gradients (6 atoms, 3,300 k-points, 800 eV cutoff): 13 s on 16 vCPUs (AMD EPYC).", "Our DFT code, r²SCAN single point with electric field gradients (6 atoms, 1,728 k-points, 800 eV cutoff): 29 s on 4 vCPUs (AMD EPYC).", "Our DFT code, r²SCAN single point (6 atoms, 756 k-points): 10 s on 4 vCPUs (AMD EPYC).", "Together these used 6.1 vCPU-minutes."]}}